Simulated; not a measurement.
{"reaction": "TiCp2Me2 → TiCp2Me + Me", "what": "Loss of Me from bis(cyclopentadienyl)dimethyltitanium as a radical, in the gas", "ligands": {"Cp": "cyclopentadienyl", "Me": "methyl"}, "about": "Each species is calculated as one uncharged molecule in vacuum, in its lowest form found, whatever its form in a real solid, liquid or vapour. Molecules are chosen to fill series, and some have never been made.", "series": ["Loss of Me from MCp2Me2 as a radical, in the gas", "Loss of X from TiCp2X2 as a radical, in the gas", "Loss of Me from TiMeₙCp₄₋ₙ as a radical, in the gas"], "method": {"program": "The DFT code, in Gaussian basis sets, with all electrons and scalar relativity (X2C).", "structures": "Shapes, conformers and spins were searched with the learned potential OrbMol-v2. The lowest few of each spin were then relaxed in PBE0-D3(BJ), which also gave the harmonic vibrations. That used x2c-TZVPPall on C and H, and the energies' basis on other atoms.", "energies": "Single points on those structures, each with a search for lower electronic states, in x2c-TZVPPall (quadruple zeta from K on) with added diffuse functions, and with no counterpoise correction. Open shells are unrestricted, and so is a singlet where that lowers it. Each species has the spin that is lowest in ωB97M-V, which is the main method. ωB97M(2) is a double hybrid. Its second-order term can fail badly for a partly filled d shell, above all in the first row.", "CCSD(T)": "On restricted Hartree–Fock orbitals, in x2c-TZVPPall, plus MP2's change on going to x2c-QZVPPall with added diffuse functions. Hf to Hg instead have cc-pwCVTZ-PP and cc-pwCVQZ-PP, with core potentials. The valence is correlated, with any shells just under it, and the rest is frozen. It isn't extrapolated to a complete basis.", "thermal_terms": "An ideal gas at 1 bar, of rigid rotors with PBE0-D3(BJ)'s unscaled harmonic vibrations. The entropy of modes under about 100 cm⁻¹ is damped by Grimme's formula. Only one conformer counts, so entropies and free energies of floppy molecules are rough. All the methods share these terms, and the spin–orbit shift.", "charges_and_bond_orders": "Intrinsic charges and spin populations come from the DFT code's own form of intrinsic atomic orbitals, and bond orders are Wiberg–Mayer indices in similar orbitals.", "spin_orbit_coupling": "Only degenerate radicals' first-order lowering is counted, from their PBE0 orbitals, or for a free atom from the DFT code's built-in PBE atom."}, "check_against_measurements": "On 30 measured transition metals' bond enthalpies (nearly all to F, Cl or methyl, and none of them to Zr or Hf), ωB97M-V is off by a mean of 18 kJ/mol (4.8%), and passes the marks that were set beforehand. Its changes between like molecules are 23% off, and 47 of the 49 clear ones have the right sign. The other methods' mean errors are PBE0-D3(BJ) 3.7%, r²SCAN-D4 6.2%, ωB97M(2) 5.3%, CCSD(T) 3.8% on 25. CCSD(T)'s leaves out 1 case with a free Cu atom or opposed spins, withheld by a rule made after this check showed that such values can be far off.", "check_of_the_search": "Of 139 random reactions that were searched again, with 2.5 times the effort and other random starts, 0 of 263 species and 2 of 32 saddles came out over 4 kJ/mol lower. The largest fall in a barrier was 41 kJ/mol (13%). The reaction enthalpies moved by a mean of 0.1 kJ/mol (0.04%). That leaves out 1 whose repeat hadn't ended.", "products_less_reactants": {"enthalpy_at_298_K_kJ_per_mol": {"ωB97M-V": 165.9, "PBE0-D3(BJ)": 165.6, "r²SCAN-D4": 171.1, "ωB97M(2)": 189.9, "CCSD(T)": 190.2}, "agreement": "The 5 values agree on its sign. They span 25 kJ/mol, or 15% of ωB97M-V's.", "its_parts_kJ_per_mol": {"ωB97M-V electronic energy": 180.8, "spin–orbit shift": 0.0, "PBE0-D3(BJ) zero-point energy": -21.2, "heating to 298 K": 6.3}, "PBE0-D3(BJ)_entropy_at_298_K_J_per_mol_K": 181, "ωB97M-V_Gibbs_energy_at_1_bar_kJ_per_mol": {"298 K": 112, "500 K": 76, "700 K": 42}, "D3(BJ)_dispersion's_part_of_PBE0's_value_kJ_per_mol": 17.5}, "the_broken_bond_in_PBE0-D3(BJ)": {"ligand": "Me", "distances_Å": {"Ti–C": 2.148}, "bond_order": 0.8, "relaxed_force_constant_N_per_m": 155, "ligand's_intrinsic_charge_e": -0.35, "ligand's_Bader_charge_e": -0.47, "electronic_energy_to_part_the_unrelaxed_fragments_kJ_per_mol": 248, "their_relaxation_afterwards_kJ_per_mol": {"the rest": -32, "the ligand": -35}}, "ceilings_on_the_rate": {"method": "A rough ceiling, as no path was searched: the equilibrium constant, times the rate at which the two products would rejoin if every collision of hard spheres 5 Å across did so, and at most kT/h. A barrier to rejoining, a change of spin or the need to line up makes the real rate lower, perhaps by powers of ten. It's the forward rate alone, in the high-pressure limit, so a small molecule at a reactor's pressure can be far slower, and a surface far faster. The rates aren't checked against measurements, and an error of 10 kJ/mol changes one 8-fold at 300 °C. The methods share their entropies, whose error can be tenfold too, and isn't in the spread.", "200 °C": {"log10_of_the_rate_per_s": {"ωB97M-V": 1.1, "PBE0-D3(BJ)": 1.1, "r²SCAN-D4": 0.5, "ωB97M(2)": -1.6, "CCSD(T)": -1.6}, "spread_across_methods_in_powers_of_ten": 2.7, "in_ωB97M-V": {"set_by": "the products' parting", "ΔH_kJ_per_mol": 166, "log10_of_the_prefactor_of_exp(−ΔH/RT)_per_s": 19.4}}, "300 °C": {"log10_of_the_rate_per_s": {"ωB97M-V": 4.2, "PBE0-D3(BJ)": 4.2, "r²SCAN-D4": 3.7, "ωB97M(2)": 2.0, "CCSD(T)": 2.0}, "spread_across_methods_in_powers_of_ten": 2.2, "in_ωB97M-V": {"set_by": "the products' parting", "ΔH_kJ_per_mol": 165, "log10_of_the_prefactor_of_exp(−ΔH/RT)_per_s": 19.2}}, "400 °C": {"log10_of_the_rate_per_s": {"ωB97M-V": 6.3, "PBE0-D3(BJ)": 6.4, "r²SCAN-D4": 5.9, "ωB97M(2)": 4.5, "CCSD(T)": 4.5}, "spread_across_methods_in_powers_of_ten": 1.9, "in_ωB97M-V": {"set_by": "the products' parting", "ΔH_kJ_per_mol": 165, "log10_of_the_prefactor_of_exp(−ΔH/RT)_per_s": 19.1}}}, "species": [{"species": "TiCp2Me2", "name": "bis(cyclopentadienyl)dimethyltitanium", "formula": "C12H16Ti", "spin": "singlet", "starts_relaxed": {"by the learned potential": 32, "by DFT, until clearly higher": 1}, "in_PBE0-D3(BJ)": {"bonds_to_the_centre": [{"ligand": "Cp", "count": 2, "binds": "by 5 of its 5 possible donor atoms", "distances_Å": {"Ti–C": [2.365, 2.377, 2.396, 2.401, 2.41]}, "sum_of_those_bonds'_orders": 1.2, "ligand's_intrinsic_charge_e": -0.28}, {"ligand": "Me", "count": 2, "distances_Å": {"Ti–C": 2.148}, "bond_order": 0.8, "relaxed_force_constant_N_per_m": 155, "ligand's_intrinsic_charge_e": -0.35}], "angles_degrees": {"C–Ti–C": [92], "C–Ti–Cp": [105, 106], "Cp–Ti–Cp": [135]}, "centre's_charge_e": {"intrinsic": 1.25, "Bader": 1.82}, "dipole_moment_D": 1.71, "highest_filled_level_eV": -6.64, "orbital_gap_eV": 5.25, "zero_point_energy_kJ_per_mol": 635.1, "entropy_at_298_K_J_per_mol_K": 463, "strongest_harmonic_infrared_bands_[cm⁻¹,km/mol]": [[836, 298], [1048, 38], [3027, 48], [3111, 31], [3129, 55]], "atoms_Å": "Ti 0.000 0.000 0.000; C 2.167 -1.033 0.050; C 1.310 -1.856 -0.700; C 0.302 -2.339 0.166; C 0.554 -1.825 1.451; C 1.698 -1.013 1.378; H 3.016 -0.487 -0.329; H 1.402 -2.078 -1.750; H -0.505 -3.001 -0.103; H -0.042 -2.000 2.331; H 2.116 -0.437 2.187; C -2.225 0.127 -0.894; C -1.474 -0.725 -1.720; C -0.451 0.043 -2.321; C -0.589 1.371 -1.875; C -1.677 1.420 -0.989; H -3.057 -0.163 -0.271; H -1.644 -1.779 -1.867; H 0.293 -0.317 -3.014; H 0.046 2.199 -2.144; H -2.006 2.288 -0.441; C -1.099 0.434 1.794; H -0.414 0.478 2.644; H -1.600 1.400 1.703; H -1.861 -0.319 2.014; C 1.241 1.737 0.239; H 0.617 2.633 0.272; H 1.805 1.672 1.171; H 1.959 1.858 -0.578"}}, {"species": "TiCp2Me", "name": "bis(cyclopentadienyl)(methyl)titanium", "formula": "C11H13Ti", "spin": "doublet", "⟨S²⟩_in_ωB97M-V": 0.754, "starts_relaxed": {"by the learned potential": 32, "by DFT, until clearly higher": 1}, "in_PBE0-D3(BJ)": {"bonds_to_the_centre": [{"ligand": "Cp", "count": 2, "binds": "by 5 of its 5 possible donor atoms", "distances_Å": {"Ti–C": [2.342, 2.359, 2.36, 2.386, 2.386]}, "sum_of_those_bonds'_orders": 1.17, "ligand's_intrinsic_charge_e": -0.37}, {"ligand": "Me", "count": 1, "distances_Å": {"Ti–C": 2.161}, "bond_order": 0.76, "relaxed_force_constant_N_per_m": 156, "ligand's_intrinsic_charge_e": -0.44}], "angles_degrees": {"C–Ti–Cp": [110], "Cp–Ti–Cp": [139]}, "centre's_charge_e": {"intrinsic": 1.17, "Bader": 1.63}, "centre's_intrinsic_spin_population": 1.03, "dipole_moment_D": 1.45, "highest_filled_level_eV": -5.18, "orbital_gap_eV": 3.85, "zero_point_energy_kJ_per_mol": 535.7, "entropy_at_298_K_J_per_mol_K": 449, "strongest_harmonic_infrared_bands_[cm⁻¹,km/mol]": [[493, 32], [816, 268], [1043, 50], [3006, 23], [3116, 41]], "atoms_Å": "Ti 0.000 0.000 0.000; C 0.596 -0.700 2.154; C -0.781 -0.973 2.002; C -0.916 -1.960 1.007; C 0.371 -2.294 0.542; C 1.309 -1.516 1.247; H 1.028 0.015 2.834; H -1.587 -0.508 2.549; H -1.847 -2.367 0.642; H 0.598 -3.002 -0.241; H 2.380 -1.538 1.117; C 0.274 1.045 -2.121; C 0.320 -0.350 -2.310; C -0.946 -0.871 -1.962; C -1.768 0.201 -1.548; C -1.010 1.384 -1.653; H 1.094 1.732 -2.263; H 1.167 -0.917 -2.666; H -1.233 -1.910 -1.997; H -2.793 0.128 -1.220; H -1.338 2.373 -1.375; C 0.785 1.845 0.806; H 0.218 2.114 1.706; H 0.772 2.706 0.136; H 1.821 1.691 1.133"}}, {"species": "Me", "name": "methyl radical", "formula": "CH3", "smiles": "[CH3]", "spin": "doublet", "⟨S²⟩_in_ωB97M-V": 0.753}], "run_times": ["search over shapes, conformers and spins, with the learned potential OrbMol-v2, 3 runs (4 to 29 atoms): 14 to 219 s each on 4 vCPUs (AMD EPYC).", "PBE0-D3(BJ) relaxations and vibrations, in the DFT code, 2 runs (25 to 29 atoms): 132 to 314 s each on 16 vCPUs (AMD EPYC).", "single points in four functionals, with PBE0's charges and bond orders, in the DFT code, 2 runs (25 to 29 atoms): 183 to 428 s each on 16 vCPUs (AMD EPYC).", "PBE0-D3(BJ) relaxations and vibrations, in the DFT code (4 atoms): 14 s on 4 vCPUs (Intel Xeon).", "single points in four functionals, with PBE0's charges and bond orders, in the DFT code (4 atoms): 15 s on 4 vCPUs (AMD EPYC).", "CCSD(T) in a triple-zeta basis, and MP2 in a quadruple-zeta one, in the DFT code, 2 runs (25 to 29 atoms): 60 to 169 s each on one H200.", "CCSD(T) in a triple-zeta basis, and MP2 in a quadruple-zeta one, in the DFT code (4 atoms): 4 s on 4 vCPUs (AMD EPYC).", "PBE0-D3(BJ) single points of the two unrelaxed fragments, in the DFT code (25 atoms): 31 s on 8 vCPUs (AMD EPYC)."]}